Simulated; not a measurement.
{"formula": "Cs2Te5", "space_group": "Cmcm", "property": "band gap under pressure", "method": {"name": "r²SCAN+rVV10, from cells of slightly less and more volume with the shape and atoms relaxed, at 0 K", "program": "dft", "known_error": "In our tests of r²SCAN on nine mostly stiff crystals without moments, the gap's dE/d ln V was on average 1.0 eV from the measured one and its dE/dP 7 meV per GPa, though a soft crystal's error per GPa can be many times that."}, "notes": ["The slopes leave out spin–orbit coupling, which can change them.", "The remaining notes are on the crystal's structure and ground state.", "Without spin–orbit coupling, a narrow gap in r²SCAN+rVV10 of a compound of Sb, Te, Hg or Tl can be too wide as well as too narrow."], "structure": {"cell": {"a": 9.37, "b": 12.266, "c": 10.166}, "sites": [["Cs", "4c", 0, 0.0689, 0.25], ["Cs", "4c", 0, 0.711, 0.25], ["Te", "4c", 0, 0.3881, 0.25], ["Te", "16h", 0.2317, 0.3915, 0.0386]], "relaxed_in": "r²SCAN+rVV10", "starting_structure": "a calculated one from the Materials Project"}, "values": {"gap_slope_with_pressure_meV_per_GPa": -115, "gap_slope_with_log_volume_eV": 2.01, "least_direct_gap_slope_with_log_volume_eV": 2.01, "hydrostatic_bulk_modulus_GPa": 17.5}, "ground_state": {"method": "r²SCAN+rVV10", "program": "dft", "energy_above_hull_meV_per_atom": 0, "band_gap_eV": 0.54, "band_gap_with_spin_orbit_eV": 0.48, "magnetic_order": "none"}, "notes_on_the_results": {"notes": ["With 2% less and more volume (steps of 0.02 in ln V), and the shape and atoms relaxed, the pressure changes by +0.37 and −0.33 GPa, which is a bulk modulus of 17.5 GPa. Each 1% of volume changes a by 0.44%, b by 0.37% and c by 0.19%.", "The r²SCAN+rVV10 gap changes by −41 meV when squeezed and by +39 meV when stretched, so dE/d ln V is 2.01 eV and dE/dP is −115.1 meV per GPa.", "The gap stays direct, so the least direct gap has nearly the same slope."]}, "run_times": {"this_property": ["r²SCAN+rVV10 relaxation in a fixed cell, 8 runs (14 atoms, 60 k-points): from 9 s (3 steps) to 27 s (4 steps) on 16 vCPUs (AMD EPYC), summing to 2.4 min.", "r²SCAN+rVV10 single point with band energies, 3 runs (14 atoms): from 7 s (48 k-points, bands at 26 k-points) to 15 s (48 k-points, bands at 46 k-points) on 16 vCPUs (AMD EPYC), summing to 31 s.", "Together these used 47 vCPU-minutes."]}}